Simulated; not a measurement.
{"formula": "Co5RhO8", "space_group": "R-3m", "property": "band gap and magnetic moments under pressure", "method": {"name": "r²SCAN+U (U = 2.3 eV on Co), from cells of slightly less and more volume with the shape and atoms relaxed, at 0 K", "program": "dft", "known_error": "In our tests of r²SCAN on nine mostly stiff crystals without moments, the gap's dE/d ln V was on average 1.0 eV from the measured one and its dE/dP 7 meV per GPa, though a soft crystal's error per GPa can be many times that, and those tests say nothing of a magnet's slopes."}, "notes": ["The remaining notes are on the crystal's structure and ground state.", "In our tests on oxides, the gap in r²SCAN with a U missed measured ones by 0.5 eV on average, and was about as often too wide as too narrow.", "r²SCAN+U can choose the wrong magnetic order, or give one to a crystal that really has none."], "structure": {"cell": {"a": 5.742, "c": 14.481}, "sites": [["Co", "6c", 0, 0, 0.3736], ["Co", "9d", 0.5, 0, 0.5], ["Rh", "3a", 0, 0, 0], ["O", "6c", 0, 0, 0.2366], ["O", "18h", 0.152, 0.848, 0.0929]], "relaxed_in": "r²SCAN+U (U = 2.3 eV on Co)", "starting_structure": "a guess, made by putting other elements into another crystal's structure, and relaxing or resizing it with learned potentials"}, "values": {"gap_slope_with_pressure_meV_per_GPa": 7.1, "gap_slope_with_log_volume_eV": -1.46, "least_direct_gap_slope_with_log_volume_eV": -1.46, "log_moment_slope_with_log_volume": 1.62, "hydrostatic_bulk_modulus_GPa": 207}, "ground_state": {"method": "r²SCAN+U", "program": "dft", "energy_above_hull_meV_per_atom": 3, "band_gap_eV": 1.65, "magnetic_order": "antiferromagnetic"}, "notes_on_the_results": {"notes": ["With 2% less and more volume (steps of 0.02 in ln V), and the shape and atoms relaxed, in the same magnetic order, the pressure changes by +4.35 and −3.94 GPa, which is a bulk modulus of 207 GPa. Each 1% of volume changes a by 0.37% and c by 0.26%.", "The r²SCAN+U gap changes by +30 meV when squeezed and by −29 meV when stretched, so dE/d ln V is −1.46 eV and dE/dP is 7.1 meV per GPa.", "The gap stays direct, so the least direct gap has nearly the same slope.", "The integral of the spin density's size, which is 0.50 μB per atom, changes by −3.09% when squeezed and by +3.37% when stretched, so d ln m/d ln V is 1.62."]}, "run_times": {"this_property": ["r²SCAN+U relaxation in a fixed cell, 5 runs (28 atoms, 196 k-points, spin-polarised): from 38 s (1 step) to 1.7 min (4 steps) on 16 vCPUs (Intel Xeon), summing to 5.8 min.", "r²SCAN+U single point with band energies, 3 runs (28 atoms, 196 k-points, bands at 21 k-points, spin-polarised): 40 to 74 s each on 16 vCPUs (Intel Xeon), summing to 2.8 min.", "Together these used 2.3 vCPU-hours."]}}